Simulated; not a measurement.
{"formula": "Ba2HfTiO6", "space_group": "P4mm", "property": "lattice thermal conductivity", "of": {"temperature_K": 300}, "method": {"name": "the phonons' Boltzmann equation with three-phonon, four-phonon and isotope scattering, and wave-like tunnelling between branches, on forces from r²SCAN", "program": "The DFT code, phono3py 4.13 and FourPhonon 1.3, with our own scripts for the force constants", "known_error": "In our test of r²SCAN near 300 K on 44 crystals that are bonded in three dimensions, it lay typically 13% above single crystals' measured values and 50% above polycrystals', and one in ten was off by a factor of 2."}, "notes": ["Hf and Ti are ordered here on sites with like surroundings, over which a real sample may mix them at random. The conductivity is the ordered model's. Scattering by disorder is left out, so the disordered alloy's may be several times lower, above all where it mixes unlike masses.", "The conductivity is a mean over directions, for the perfect lattice as it is at 0 K, whether or not that survives to this temperature.", "The force constants were fitted to the forces in 128 randomly displaced supercells, with Born charges found by perturbation theory with r²SCAN.", "The strongest bonds set the cubic forces' share, which says little of a loosely held atom.", "The carriers' medians are weighted by the heat that each mode carries, and that of the free path needn't be the product of the other two. These medians follow whichever modes still carry the heat, so more scattering can raise them.", "Branches are counted from the lowest at each wavevector.", "The phonons' mesh has 891 wavevectors, and a listed mode's share of the heat is that of all its equivalent wavevectors together. The modes nearest Γ also stand for the longer waves that the mesh misses, so their shares, and those of the lowest frequencies, depend on the mesh.", "Tunnelling between branches is in the conductivity, and is left out of the shares of the heat and of the medians.", "Wavevectors q are in the reciprocal axes of the conventional cell.", "The values leave out spin–orbit coupling.", "The remaining notes are on the crystal's structure and ground state.", "The gap in r²SCAN is typically 20 to 30% too narrow, by our tests."], "values": {"conductivity_W_per_m_K": 6.7, "conductivity_by_axis_W_per_m_K": {"a": 6.8, "b": 6.8, "c": 6.4}, "isotopically_pure_conductivity_W_per_m_K": 6.7, "conductivity_in_100_nm_grains_W_per_m_K": 4.7, "conductivity_by_axis_within_one_100_nm_grain_W_per_m_K": {"a": 4.8, "b": 4.8, "c": 4.6}, "frequency_below_which_heat_is_carried_in_100_nm_grains_cm-1": {"50%": 114, "90%": 323}, "percent_of_heat_by_the_lowest_three_branches_in_100_nm_grains": 43, "lattice_thermal_diffusivity_mm2_per_s": 2.7, "isochoric_heat_capacity_MJ_per_m3_K": 2.46, "heat_carriers": {"median_free_path_nm": 20, "median_speed_km_per_s": 2.9, "median_lifetime_ps": 7.7, "percent_of_heat_capacity_that_carries_half_the_heat": 1.3}, "frequency_below_which_heat_is_carried_cm-1": {"50%": 74, "90%": 279}, "percent_of_heat_by_frequency_cm-1": {"0 to 50": 29, "50 to 100": 31, "100 to 150": 14, "150 to 200": 8, "200 to 250": 6, "250 to 300": 3, "300 to 350": 3, "350 to 400": 3, "over 400": 3}, "percent_of_heat_by_branch": {"1": 16, "2": 20, "3": 23, "4": 2, "5": 1, "6": 3, "7 to 30": 35}, "modes_that_carry_the_most_heat": [{"branch": 3, "at": "q = (1/9, 0, 0)", "equivalent_wavevectors": 4, "frequency_cm-1": 42, "speed_km_per_s": 6.3, "lifetime_ps": 42, "percent_of_heat": 6.2}, {"branch": 3, "at": "q = (1/9, 0, 1/11)", "equivalent_wavevectors": 8, "frequency_cm-1": 59, "speed_km_per_s": 5.8, "lifetime_ps": 21, "percent_of_heat": 4.8}, {"branch": 2, "at": "q = (1/9, 0, 0)", "equivalent_wavevectors": 4, "frequency_cm-1": 24, "speed_km_per_s": 3.6, "lifetime_ps": 66, "percent_of_heat": 3.3}, {"branch": 3, "at": "q = (0, 0, 1/11)", "equivalent_wavevectors": 2, "frequency_cm-1": 42, "speed_km_per_s": 5.5, "lifetime_ps": 35, "percent_of_heat": 2.3}, {"branch": 3, "at": "q = (1/9, 1/9, 1/11)", "equivalent_wavevectors": 8, "frequency_cm-1": 70, "speed_km_per_s": 5.4, "lifetime_ps": 12, "percent_of_heat": 2.2}, {"branch": 2, "at": "q = (1/9, 1/9, 1/11)", "equivalent_wavevectors": 8, "frequency_cm-1": 43, "speed_km_per_s": 3.3, "lifetime_ps": 32, "percent_of_heat": 2.1}, {"branch": 2, "at": "q = (1/9, 1/9, 0)", "equivalent_wavevectors": 4, "frequency_cm-1": 34, "speed_km_per_s": 3.5, "lifetime_ps": 51, "percent_of_heat": 2.0}, {"branch": 2, "at": "q = (1/9, 0, 1/11)", "equivalent_wavevectors": 8, "frequency_cm-1": 35, "speed_km_per_s": 3.3, "lifetime_ps": 26, "percent_of_heat": 2.0}], "heat_capacity_weighted_anharmonic_linewidth_percent_of_frequency": 1.9, "cubic_forces_at_classical_thermal_displacements_percent_of_harmonic": 14, "four_phonon_percent_of_heat_carrying_phonons_scattering": 7, "tunnelling_percent_of_conductivity": 5}, "structure": {"cell": {"a": 5.75, "c": 4.173}, "sites": [["Ba", "2c", 0.5, 0, 0], ["Hf", "1a", 0, 0, 0.4912], ["Ti", "1b", 0.5, 0.5, 0.529], ["O", "1a", 0, 0, 0.9874], ["O", "1b", 0.5, 0.5, 0.9613], ["O", "4d", 0.257, 0.257, 0.4826]], "relaxed_in": "r²SCAN", "starting_structure": "a calculated one, made by putting other elements into a structure from the Materials Project or the Crystallography Open Database and relaxing it with the learned potential PET-OMat"}, "ground_state": {"method": "r²SCAN", "program": "dft", "energy_above_hull_meV_per_atom": 2, "magnetic_order": "none"}, "notes_on_the_results": {"notes": ["The conductivity would be 7% higher without four-phonon scattering, and 1% lower in the relaxation-time approximation.", "Our own correction for the longest sound waves, which phono3py's mesh samples poorly, gives 12% of the conductivity.", "The grains' walls are taken to scatter every phonon. The conductivity in grains includes 0.36 W/(m K) of tunnelling, which was calculated again with the walls' scattering added to the modes' widths. The values by axis within one grain include tunnelling.", "Tunnelling isn't calculated again for the mean values without four-phonon scattering and with one isotope of each element, but is held at 0.36 W/(m K).", "By the fitted force constants, the lowest optical mode at Γ is 93 cm⁻¹, moving the atoms mostly along c, with 100% of its kinetic energy on Ba; and the lowest mode of the waves that double the cell, at X, is 78 cm⁻¹, moving the atoms mostly perpendicular to c, with 59% of its kinetic energy on Ba and 35% on Hf. A mode can be low because its atoms are heavy, so these shares needn't show which atom is held most loosely.", "A separate calculation of its harmonic spectrum, by frozen waves, found no imaginary mode at its own wavevectors."]}, "run_times": {"this_property": ["Drawing of randomly displaced supercells: 2 s on 4 vCPUs (AMD EPYC).", "r²SCAN single point, 110 runs: from 10 s (30 atoms, 9 k-points) to 28 s (40 atoms, 12 k-points) on 4 vCPUs (AMD EPYC), summing to 33 min.", "r²SCAN single point, 22 runs (50 atoms): from 5 s (2×2×2 k-mesh) to 14 s (9 k-points) on 16 vCPUs (AMD EPYC), summing to 3.9 min.", "r²SCAN DFPT permittivity and Born charges with their ground state (10 atoms, 175 k-points, further k-points of its own for the field's response): 14 s on 16 vCPUs (AMD EPYC).", "phono3py and FourPhonon, phonon Boltzmann transport with three-phonon scattering and randomly sampled four-phonon processes, after a fit of force constants to given forces (10 atoms, 891 three-phonon q-points): 3.0 min on 16 vCPUs (AMD EPYC).", "Together these used 4.1 vCPU-hours."]}}